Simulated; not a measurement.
{"formula": "Sr3FeRhO7", "space_group": "I4mm", "property": "surface energy and work function", "of": {"face": "(1 0 3)", "terminations": ["O, with O at 0.66 Å beneath it as cut", "FeO, with Sr at 0.73 Å beneath it as cut"]}, "method": {"name": "r²SCAN on a slab", "program": "dft", "known_error": "In our r²SCAN tests on four faces of Fe and Ni, work functions were 0.25 to 1.0 eV too low, and Fe's mean surface energy matched measurement; other magnets' are untested."}, "notes": ["The slab was started in the crystal's magnetic order, and no other was tried at the face.", "The surface stress is rough: in our test on one face of a metal, it went from 0.8 to 1.9 N/m with the mesh and the thickness.", "The moments are sizes, for each element's outermost atoms, however deep those lie. Each is within a sphere whose radius is about 0.4 of its atom's shortest bond, so a change in that bond at the face changes the value by that alone.", "The cut isn't flat, but goes round some atoms.", "The slab's two sides differ, so its energy and stress are their means, and any pair of numbers is in the order of the terminations.", "The slab's atoms weren't shaken in DFT, so any distortion that orders the orbitals at the face may have been missed. In our tests with a U on six faces whose ions have a choice of orbitals, shaking lowered two surface energies, by 12 and 23%.", "The slab is bare and stoichiometric. A learned potential (PET-OMat) chose its cut and starting positions, from which r²SCAN relaxed it, with its middle held. A reconstruction may have been missed, and no other thickness was tried.", "The remaining notes are on the crystal's structure and ground state.", "Without a U, r²SCAN can turn an insulating oxide or halide with moments into a metal.", "r²SCAN can give a metal moments that are too large, or that the real one lacks, and can choose the wrong order."], "caution": "Some of these results are doubtful; see the notes after them.", "values": {"mean_surface_energy_J_per_m2": 1.33, "work_function_eV": [5.39, 4.5], "mean_tensile_surface_stress_averaged_over_directions_N_per_m": -0.1, "outer_atoms_move_out_from_slab_middle_A": [{"O": -0.56}, {"Fe": -0.21, "O": 0.14}], "moment_within_spheres_of_topmost_atoms_μB": [{"Rh": 0.95, "Fe": 2.71}, {"Rh": 0.99, "Fe": 3.56}], "their_moment_within_spheres_in_the_crystal_μB": [{"Rh": 0.59, "Fe": 3.09}, {"Rh": 0.59, "Fe": 3.09}]}, "structure": {"cell": {"a": 3.883, "c": 20.156}, "sites": [["Sr", "2a", 0, 0, 0], ["Sr", "2a", 0, 0, 0.1784], ["Sr", "2a", 0, 0, 0.3665], ["Fe", "2a", 0, 0, 0.5841], ["Rh", "2a", 0, 0, 0.7788], ["O", "2a", 0, 0, 0.4902], ["O", "2a", 0, 0, 0.6772], ["O", "2a", 0, 0, 0.8784], ["O", "4b", 0, 0.5, 0.0847], ["O", "4b", 0, 0.5, 0.2768]], "relaxed_in": "r²SCAN", "starting_structure": "a calculated one, made by putting other elements into a structure from the Materials Project or the Crystallography Open Database and relaxing it with the learned potential PET-OMat", "slab": {"atoms": 48, "thickness_A": 13.4, "surface_cell": {"a": 3.88, "b": 11.8, "gamma": 99.5}}}, "ground_state": {"method": "r²SCAN", "program": "dft", "energy_above_hull_meV_per_atom": 17, "magnetic_order": "ferromagnetic", "kind_of_order_is_decided_in_this_method": false}, "notes_on_the_results": {"notes": ["Relaxing moves O atoms by up to 2.4 Å, so the values are of a face that has rearranged, and may no longer end as it was cut.", "The cut breaks 26.5 Sr–O (2.59 to 2.78 Å), 4.4 Fe–O (1.88 to 1.94 Å) and 4.4 Rh–O (1.94 to 2.01 Å) bonds per nm², for the two new faces together.", "In r²SCAN+U (U = 2.5 eV on Fe) the crystal is a metal. Here it's relaxed and cut without the U, which our slabs keep only for closed shells, or for magnets with a clear gap. The slab's d or f electrons may still have settled in other orbitals than the crystal's, which isn't checked directly.", "Another cut of this face gives 1.38 J/m², as the mean of its two sides.", "The remaining notes are on the crystal's structure and ground state.", "The magnetic order is undecided, since the lowest states are too close to rank with confidence.", "The ground state leaves out spin–orbit coupling, which is strong on Rh, and can change or remove the moments, and with them the order and any gap."]}, "run_times": {"this_property": ["The learned potential PET-OMat, first guess at the structure, which DFT may not use (12 atoms): 9 s on 4 vCPUs (AMD EPYC).", "The learned potential PET-OMat, screening and relaxations of candidate slabs, 4 runs: from 2.1 min (at most 96 atoms, 1 face) to 5.9 min (at most 96 atoms, 12 faces) on 16 vCPUs (Intel Xeon), summing to 13 min.", "r²SCAN relaxation in a fixed cell, 5 runs (spin-polarised, cell with vacuum): from 93 s (24 atoms, 100 k-points, 6 steps) to 15 min (48 atoms, 40 k-points, 9 steps) on 16 vCPUs, summing to 49 min.", "r²SCAN single point, 9 runs (spin-polarised): from 45 s (12 atoms, 1,372 k-points) to 10 min (72 atoms, 42 k-points, cell with vacuum) on 16 vCPUs, summing to 50 min.", "Together these used 30 vCPU-hours.", "These runs were for 5 cuts of its faces together."]}}